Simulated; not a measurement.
{"formula": "Ca2AgGe3", "space_group": "Fddd", "property": "relaxed structure and formation energy", "method": {"name": "r²SCAN", "program": "dft", "known_error": "On alloys and other crystals with few anions or none in our tests, it missed measured formation enthalpies by 0.05 eV per atom and volumes by 1.5% on average. Its competing phases and elements may have used any of our builds. Put on one zero, their energies agreed within 0.13 meV per atom in nine of ten, but about one magnetic run in fifty ended in another state."}, "notes": ["A learned potential took the relaxation's first steps, and DFT finished it. No distortion of lower symmetry was looked for, except any that an order of spins or orbitals brings, so the crystal may be unstable against one.", "The hull is built from a list of measured and predicted phases of these elements, in the same method. Most of those were relaxed by a learned potential and then loosely by DFT, which in a few left the potential's cell as it was.", "In our tests the cohesive energies of 22 transition metals missed by 0.4 eV per atom on average, and a compound carries its elements' errors in proportion.", "The states at the Fermi level are averaged over about 0.1 eV.", "A label such as Ca1 counts that element's sites, in the structure's order.", "The formation energy is relative to fcc Ca, fcc Ag and diamond Ge."], "values": {"formation_energy_eV_per_atom": -0.544, "energy_above_hull_meV_per_atom": 2, "cohesive_energy_eV_per_atom": 3.66, "band_gap_eV": 0.0, "states_at_fermi_level_per_eV_per_atom": 0.19, "unenhanced_sommerfeld_coefficient_mJ_per_K2_per_mol_of_atoms": 0.45, "density_g_per_cm3": 4.95, "volume_Å3_per_atom": 22.72, "magnetic_order": "none", "dimensions_of_bonding": 3, "is_polar": false, "nearest_neighbours_Å": {"Ge–Ge": 2.43, "Ag–Ge": 2.51, "Ca–Ge": 3.13}, "neighbours": {"Ca1": "8 Ge at 3.16 to 3.39 Å and 4 Ag (2 at 3.25 and 2 at 3.30 Å)", "Ca2": "10 Ge at 3.13 to 3.40 Å and 2 Ag at 3.27 Å", "Ag": "3 Ge (1 at 2.51 and 2 at 2.52 Å) and 6 Ca (2 at 3.25, 2 at 3.27 and 2 at 3.30 Å)", "Ge1": "2 Ge at 2.43 Å, 1 Ag at 2.51 Å and 6 Ca (2 at 3.26, 2 at 3.28 and 2 at 3.31 Å)", "Ge2": "2 Ge at 2.43 and 2.45 Å, 1 Ag at 2.52 Å and 6 Ca at 3.13 to 3.40 Å"}, "lowest_mixture_of_other_formulas": [{"formula": "CaGe2", "space_group": "R-3m", "share_of_atoms": 0.5, "formation_energy_eV_per_atom": -0.56, "structure_is_from": "the Materials Project"}, {"formula": "CaAgGe", "space_group": "Pnma", "share_of_atoms": 0.5, "formation_energy_eV_per_atom": -0.531, "structure_is_from": "the Materials Project"}], "energy_above_that_mixture_meV_per_atom": 2}, "structure": {"origin_choice": 2, "cell": {"a": 8.55, "b": 14.81, "c": 17.221}, "sites": [["Ca", "16g", 0.125, 0.125, 0.002], ["Ca", "16g", 0.125, 0.125, 0.4995], ["Ag", "16f", 0.125, 0.2914, 0.125], ["Ge", "16f", 0.125, 0.4606, 0.125], ["Ge", "32h", 0.1196, 0.2933, 0.885]], "relaxed_in": "r²SCAN", "before_relaxation": {"source": "a guess, made by putting other elements into another crystal's structure, and relaxing or resizing it with learned potentials", "space_group": "Fddd", "origin_choice": 2, "cell": {"a": 8.608, "b": 14.925, "c": 17.087}, "sites": [["Ca", "16g", 0.125, 0.125, 0.0012], ["Ca", "16g", 0.125, 0.125, 0.4987], ["Ag", "16f", 0.125, 0.2914, 0.125], ["Ge", "16f", 0.125, 0.4606, 0.125], ["Ge", "32h", 0.1208, 0.2931, 0.885]]}}, "notes_on_the_results": {"notes": ["Learned potentials relaxed some other structures of this formula and put them higher, and DFT didn't calculate them, so one may still be lower. The nearest is in space group Fmmm, and is estimated to lie about 5 meV per atom higher.", "The relaxed crystal is itself among the listed phases, one built by analogy with a form of Ba₂AgSi₃.", "No moments survive from a start with parallel spins."]}, "run_times": {"relaxation_and_ground_state": ["The learned potential PET-MAD, first guess at the structure, which DFT may not use (24 atoms): 14 s on 4 vCPUs (AMD EPYC).", "r²SCAN single point, 2 runs (24 atoms): 18 s (3×3×3 k-mesh, spin-polarised) and 26 s (4×4×4 k-mesh, light settings) on 4 vCPUs.", "r²SCAN single point, 2 runs (24 atoms): 10 s (4×4×4 k-mesh, spin-polarised, light settings) and 23 s (192 k-points) on 16 vCPUs (AMD EPYC).", "r²SCAN relaxation (24 atoms, 96 k-points, 6 steps): 30 s on 16 vCPUs (Intel Xeon).", "r²SCAN single point with band energies (24 atoms, 96 k-points, bands at 95 k-points): 24 s on 16 vCPUs (AMD EPYC).", "Together these used 27 vCPU-minutes."]}}